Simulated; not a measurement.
{"formula": "BaScNi4P4", "space_group": "P4/mmm", "property": "relaxed structure and formation energy", "method": {"name": "r²SCAN", "program": "dft", "known_error": "On compounds other than oxides and halides in our tests, it missed measured formation enthalpies by 0.06 eV per atom and volumes by 1.6% on average. Its competing phases and elements may have used any of our builds. Put on one zero, their energies agreed within 0.13 meV per atom in nine of ten, but about one magnetic run in fifty ended in another state."}, "notes": ["A learned potential took the relaxation's first steps, and DFT finished it. No distortion of lower symmetry was looked for, except any that an order of spins or orbitals brings, so the crystal may be unstable against one.", "The hull is built from a list of measured and predicted phases of these elements, in the same method. Most of those were relaxed by a learned potential and then loosely by DFT, which in a few left the potential's cell as it was.", "In our tests the cohesive energies of 22 transition metals missed by 0.4 eV per atom on average, and a compound carries its elements' errors in proportion.", "The states at the Fermi level are averaged over about 0.1 eV.", "A label such as P1 counts that element's sites, in the structure's order.", "Our list of phases has no other structure of this formula, so none was compared."], "structure": {"cell": {"a": 3.801, "c": 10.766}, "sites": [["Ba", "1a", 0, 0, 0], ["Sc", "1d", 0.5, 0.5, 0.5], ["Ni", "4i", 0, 0.5, 0.2909], ["P", "2g", 0, 0, 0.3968], ["P", "2h", 0.5, 0.5, 0.1805]], "relaxed_in": "r²SCAN", "before_relaxation": {"source": "a calculated one, made by putting other elements into a structure from the Materials Project or the Crystallography Open Database and relaxing it with the learned potential PET-OMat", "space_group": "P4/mmm", "cell": {"a": 3.817, "c": 10.838}, "sites": [["Ba", "1a", 0, 0, 0], ["Sc", "1d", 0.5, 0.5, 0.5], ["Ni", "4i", 0, 0.5, 0.291], ["P", "2g", 0, 0, 0.398], ["P", "2h", 0.5, 0.5, 0.1796]]}}, "values": {"formation_energy_eV_per_atom": -0.943, "energy_above_hull_meV_per_atom": 27, "cohesive_energy_eV_per_atom": 4.76, "band_gap_eV": 0.0, "states_at_fermi_level_per_eV_per_atom": 0.56, "unenhanced_sommerfeld_coefficient_mJ_per_K2_per_mol_of_atoms": 1.33, "density_g_per_cm3": 5.78, "volume_Å3_per_atom": 15.55, "magnetic_order": "none", "dimensions_of_bonding": 3, "is_polar": false, "nearest_neighbours_Å": {"Ni–P": 2.22, "Sc–P": 2.91, "Ba–P": 3.32}, "neighbours": {"Ba": "8 P at 3.32 Å [BaP₈ cube]", "Sc": "8 P at 2.91 Å and 8 Ni at 2.95 Å [2 more P at 3.44 Å]", "Ni": "4 P (2 at 2.22 and 2 at 2.24 Å), 4 Ni at 2.69 Å and 2 Sc at 2.95 Å [NiP₄ tetrahedron, angles 106 to 118°]", "P1": "4 Ni at 2.22 Å, 1 P at 2.22 Å and 4 Sc at 2.91 Å", "P2": "4 Ni at 2.24 Å and 4 Ba at 3.32 Å"}, "shortest_distances_of_other_pairs_Å": {"Ba–Ni": 3.66, "Ba–Ba": 3.8, "Sc–Sc": 3.8}, "lowest_mixture_of_other_formulas": [{"formula": "BaNi9P5", "space_group": "P6_3/mmc", "share_of_atoms": 0.652, "formation_energy_eV_per_atom": -0.716, "structure_is_from": "the Materials Project"}, {"formula": "ScP", "space_group": "Fm-3m", "share_of_atoms": 0.2, "formation_energy_eV_per_atom": -1.693, "structure_is_from": "the Materials Project"}, {"formula": "Ba3P4", "space_group": "Fdd2", "share_of_atoms": 0.122, "formation_energy_eV_per_atom": -1.173, "structure_is_from": "the Materials Project"}, {"formula": "BaNi2P3", "space_group": "Cmcm", "share_of_atoms": 0.026, "formation_energy_eV_per_atom": -0.827, "structure_is_from": "Alexandria"}], "energy_above_that_mixture_meV_per_atom": 27}, "notes_on_the_results": {"notes": ["Through its 8 P, Ba shares faces with 4 Ba, edges with 4 Ba and 8 Ni, and corners with 16 Ni. Through its 8 P, Sc shares faces with 4 Sc, edges with 4 Sc and 8 Ni, and corners with 16 Ni. Through its 4 P, Ni shares edges with 2 Ba, 2 Sc and 4 Ni, and corners with 4 Ba, 4 Sc and 4 Ni (Ni–P–Ni 116 to 118°).", "The formation energy is relative to bcc Ba, hcp Sc (ferromagnetic in r²SCAN, unlike the real metal; the moments lower that metal by about 40 meV per Sc atom), ferromagnetic fcc Ni and black P (measured enthalpies usually start from red P or else from white P, which lies higher).", "No lower state came from starting with parallel or opposed spins."]}, "run_times": {"relaxation_and_ground_state": ["r²SCAN single point, 11 runs: from 5 s (10 atoms, 196 k-points, light settings) to 39 s (20 atoms, 98 k-points, spin-polarised, light settings) on 4 vCPUs (AMD EPYC), summing to 3.3 min.", "r²SCAN single point (20 atoms, 100 k-points, spin-polarised, light settings): 13 s on 16 vCPUs (AMD EPYC).", "r²SCAN relaxation (10 atoms, 256 k-points, 5 steps): 20 s on 4 vCPUs (AMD EPYC).", "r²SCAN single point with band energies (10 atoms, 300 k-points, bands at 149 k-points): 8 s on 16 vCPUs (AMD EPYC).", "Together these used 20 vCPU-minutes."]}}